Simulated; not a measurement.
{"formula": "Tl2PbZnF6", "space_group": "R-3", "property": "relaxed structure and formation energy", "method": {"name": "r²SCAN", "program": "dft", "known_error": "On oxides and halides in our tests, it missed measured formation enthalpies by 0.07 eV per atom and volumes by 1% on average. Its competing phases and elements may have used any of our builds. Put on one zero, their energies agreed within 0.13 meV per atom in nine of ten, but about one magnetic run in fifty ended in another state."}, "notes": ["A learned potential took the relaxation's first steps, and DFT finished it. No distortion of lower symmetry was looked for, except any that an order of spins or orbitals brings, so the crystal may be unstable against one.", "The values with spin–orbit coupling rest on a further run, with no atom moved. All the others leave it out. In our tests on four compounds of Pb, formation energies lay 0.12 eV per atom below measured enthalpies on average without the coupling, and 0.03 below with it.", "The hull is built from a list of measured and predicted phases of these elements, in the same method. Most of those were relaxed by a learned potential and then loosely by DFT, which in a few left the potential's cell as it was.", "Without spin–orbit coupling, which lowers free atoms of Tl, Pb, Bi and Po, the cohesive energy is too high.", "Through its 9 F, Tl shares faces with 1 Pb and 1 Zn, edges with 6 Tl, 3 Pb and 3 Zn, and corners with 6 Tl. Through its 6 F, Pb shares faces with 2 Tl, edges with 6 Tl, and corners with 6 Zn. Through its 6 F, Zn shares faces with 2 Tl, edges with 6 Tl, and corners with 6 Pb.", "The formation energy is relative to hcp Tl, fcc Pb, hcp Zn and F₂ molecules.", "Our list of phases has no other structure of this formula, so none was compared.", "Without spin–orbit coupling, the gap in r²SCAN of a halide of Tl or Pb is typically about 10% too narrow.", "With spin–orbit coupling a gap in r²SCAN is usually too narrow, so it needn't be nearer the real one than the gap without."], "values": {"formation_energy_eV_per_atom": -2.288, "energy_above_hull_meV_per_atom": 34, "cohesive_energy_eV_per_atom": 3.66, "band_gap_eV": 3.78, "gap_is_direct": false, "least_direct_gap_eV": 3.9, "density_g_per_cm3": 7.71, "volume_Å3_per_atom": 17.12, "magnetic_order": "none", "formation_energy_with_spin_orbit_eV_per_atom": -2.212, "band_gap_with_spin_orbit_eV": 3.55, "least_direct_gap_with_spin_orbit_eV": 3.67, "dimensions_of_bonding": 3, "is_polar": false, "nearest_neighbours_Å": {"Zn–F": 2.04, "Pb–F": 2.44, "Tl–F": 2.81}, "neighbours": {"Tl": "9 F (3 at 2.81, 3 at 2.85 and 3 at 3.33 Å) [3 more F at 3.56 Å]", "Pb": "6 F at 2.44 Å [PbF₆ octahedron, angles 83 to 97°]", "Zn": "6 F at 2.04 Å [ZnF₆ octahedron]", "F": "1 Zn at 2.04 Å, 1 Pb at 2.44 Å (Zn–F–Pb 160°) and 3 Tl (1 at 2.81, 1 at 2.85 and 1 at 3.33 Å)"}, "shortest_distances_of_other_pairs_Å": {"Tl–Zn": 3.5, "Tl–Pb": 3.78}, "lowest_mixture_of_other_formulas": [{"formula": "Tl2ZnF4", "space_group": "I4/mmm", "share_of_atoms": 0.7, "formation_energy_eV_per_atom": -2.221, "structure_is_from": "OQMD"}, {"formula": "PbF2", "space_group": "Fm-3m", "share_of_atoms": 0.3, "formation_energy_eV_per_atom": -2.557, "structure_is_from": "the Materials Project"}], "energy_above_that_mixture_meV_per_atom": 34}, "structure": {"cell": {"a": 6.384, "c": 14.556}, "sites": [["Tl", "6c", 0, 0, 0.2597], ["Pb", "3a", 0, 0, 0], ["Zn", "3b", 0, 0, 0.5], ["F", "18f", 0.0442, 0.4656, 0.2498]], "relaxed_in": "r²SCAN", "before_relaxation": {"source": "a calculated one from the Alexandria database", "space_group": "P-1", "cell": {"a": 6.238, "b": 6.266, "c": 6.376, "alpha": 60.94, "beta": 61.51, "gamma": 60.54}, "sites": [["Tl", "2i", 0.2466, 0.2462, 0.2677], ["Pb", "1a", 0, 0, 0], ["Zn", "1h", 0.5, 0.5, 0.5], ["F", "2i", 0.2247, 0.3163, 0.6864], ["F", "2i", 0.2497, 0.7766, 0.6823], ["F", "2i", 0.3367, 0.7309, 0.21]]}}, "notes_on_the_results": {"notes": ["The crystal's relaxation began in space group P-1 with 10 atoms in the primitive cell, and ended within 0.03 Å of the higher symmetry of space group R-3.", "No moments survive from a start with parallel spins.", "The band gap is indirect, from the zone-boundary point k = (0, 0.5, 1) to a point near k = (0.42, −0.21, 1.49). The least direct gap lies at a point near k = (0.47, −0.25, 1.44). Here k is in the reciprocal axes of the conventional cell."]}, "run_times": {"relaxation_and_ground_state": ["The learned potential PET-MAD, first guess at the structure, which DFT may not use (10 atoms): 9 s on 4 vCPUs (AMD EPYC).", "r²SCAN single point, 2 runs (10 atoms): 8 s (36 k-points) and 14 s (60 k-points, spin-polarised) on 4 vCPUs (Intel Xeon).", "r²SCAN relaxation, 2 runs (10 atoms): 9 s (6×6×6 k-mesh, 2 steps) and 12 s (60 k-points, 8 steps) on 16 vCPUs.", "r²SCAN single point with band energies (10 atoms, 60 k-points, bands at 229 k-points): 11 s on 16 vCPUs (Intel Xeon).", "r²SCAN single point with band energies, 2 runs (10 atoms, 60 k-points): 15 s (bands at 84 k-points) and 16 s (bands at 90 k-points) on 4 vCPUs (Intel Xeon).", "r²SCAN+SOC single point with band energies, 2 runs (10 atoms, 36 k-points): 4 s (bands at 14 k-points) and 23 s (with a search for the band edges over many further k-points) on 16 vCPUs.", "Together these used 20 vCPU-minutes."]}}